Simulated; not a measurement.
{"formula": "C6H6FeN3O2S", "space_group": "P-1", "property": "band gap", "method": {"name": "HSE06, without phonons or spin–orbit coupling, but for the values that name the coupling", "program": "dft", "known_error": ""}, "notes": ["If this gap lies between the filled and the empty d levels of Fe, HSE06 may overstate it, since in pyrite it sets such levels over 1 eV farther apart than GW does (Zhang and Jiang, 2021, Front. Chem. 9, 747972).", "Coordinates of k are in the reciprocal axes of the conventional cell."], "structure": {"cell": {"a": 6.343, "b": 6.827, "c": 10.463, "alpha": 73.65, "beta": 86.89, "gamma": 71.43}, "sites": [["Fe", "2i", 0.1132, 0.4719, 0.3957], ["C", "2i", 0.2749, 0.0766, 0.6834], ["C", "2i", 0.2769, 0.7486, 0.0254], ["C", "2i", 0.3581, 0.8618, 0.8983], ["C", "2i", 0.3509, 0.0423, 0.2356], ["C", "2i", 0.4189, 0.1478, 0.1152], ["C", "2i", 0.4936, 0.0728, 0.6598], ["O", "2i", 0.0925, 0.503, 0.8391], ["O", "2i", 0.4387, 0.5811, 0.65], ["N", "2i", 0.0221, 0.5177, 0.7354], ["N", "2i", 0.2074, 0.9738, 0.7975], ["N", "2i", 0.3775, 0.4442, 0.3817], ["H", "2i", 0.1964, 0.6397, 0.0065], ["H", "2i", 0.1783, 0.0472, 0.2475], ["H", "2i", 0.1524, 0.863, 0.0681], ["H", "2i", 0.3013, 0.2368, 0.0317], ["H", "2i", 0.4135, 0.6571, 0.0988], ["H", "2i", 0.4576, 0.8444, 0.4351], ["S", "2i", 0.0491, 0.2188, 0.5605]], "relaxed_in": "r²SCAN+rVV10", "starting_structure": "a measured one from the Crystallography Open Database"}, "values": {"band_gap_eV": 2.36, "gap_type": "indirect", "valence_top_at": "zone-boundary point k = (0.5, 0, −0.5)", "conduction_bottom_at": "Γ", "least_direct_gap_eV": 2.41, "least_direct_gap_at": "zone-boundary point k = (0.5, 0, −0.5)", "band_gap_with_spin_orbit_eV": 2.36}, "ground_state": {"method": "r²SCAN+rVV10", "program": "dft", "energy_above_hull_meV_per_atom": 400, "band_gap_eV": 1.67, "magnetic_order": "none"}, "notes_on_the_results": {"notes": ["Spin–orbit coupling doesn't change the gap in r²SCAN on this structure, and so is taken not to change HSE06's.", "The remaining notes are on the crystal's structure and ground state.", "Its volume ends 5% smaller than in the measured structure from which it began. The calculation leaves out thermal and zero-point expansion."]}, "run_times": {"this_property": ["HSE06 single point with band energies (38 atoms, 24 k-points, bands at 4 k-points): 27 s on 16 vCPUs (AMD EPYC).", "r²SCAN single point, 2 runs (38 atoms): 9 s (24 k-points) and 18 s (108 k-points) on 16 vCPUs.", "r²SCAN single point with band energies, 2 runs (38 atoms, 24 k-points): 8 s (bands at 14 k-points) and 14 s (bands at 102 k-points) on 16 vCPUs (AMD EPYC).", "r²SCAN+SOC single point with band energies (38 atoms, 24 k-points, with a search for the band edges over many further k-points): 15 s on 16 vCPUs (AMD EPYC).", "Together these used 24 vCPU-minutes.", "Of these, the runs added for a study of the band edges with spin–orbit coupling (methods run: r²SCAN, r²SCAN+SOC) used 17 vCPU-minutes.", "A calculation may also rest on runs that weren't added for it."]}}